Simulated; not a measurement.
{"formula": "Cs2Rb3TlF6", "space_group": "C2/m", "property": "Bader charges", "method": {"name": "r²SCAN, with Bader's analysis of the density", "program": "our DFT code", "known_error": "In our tests on over 100 crystals, our DFT code's and VASP's mean charges of an element differed by 0.01 e in the median, and by about 0.3 e at most, in perchlorates, where our DFT code's match a calculation with all the electrons."}, "notes": ["A Bader charge is not an oxidation state: in a salt it's usually smaller, and in an alloy it also counts how the atoms share the space.", "Our own script averages the atoms' charges, and gives any maximum of the density on a bond between two like atoms of a non-metal or metalloid to those atoms.", "The values leave out spin–orbit coupling.", "The remaining notes are on the crystal's structure and ground state.", "Without spin–orbit coupling, the gap in r²SCAN of a halide of Tl or Pb is typically about 10% too narrow.", "With spin–orbit coupling a gap in r²SCAN is usually too narrow, so it needn't be nearer the real one than the gap without."], "values": {"mean_charges_e": {"Cs": 0.89, "Rb": 0.88, "Tl": 0.82, "F": -0.87}, "mean_basin_volumes_Å3": {"Cs": 34.4, "Rb": 26.5, "Tl": 30.9, "F": 17.7}}, "structure": {"cell": {"a": 17.725, "b": 4.062, "c": 8.153, "beta": 103.26}, "sites": [["Cs", "4i", 0.3342, 0, 0.1699], ["Rb", "2a", 0, 0, 0], ["Rb", "4i", 0.3347, 0, 0.6644], ["Tl", "2c", 0, 0, 0.5], ["F", "4i", 0.1614, 0, 0.0941], ["F", "4i", 0.1638, 0, 0.5693], ["F", "4i", 0.4964, 0, 0.7448]], "relaxed_in": "r²SCAN", "starting_structure": "a calculated one from the Alexandria database"}, "ground_state": {"method": "r²SCAN", "program": "our DFT code", "energy_above_hull_meV_per_atom": 20, "magnetic_order": "none"}, "run_times": {"this_property": ["Our DFT code, r²SCAN single point with Bader charges (12 atoms, 162 k-points): 16 s on 4 vCPUs (AMD EPYC)."]}}